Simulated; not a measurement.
{"formula": "C18H12N2O4", "space_group": "C2/c", "property": "orbital make-up of the electronic states", "method": {"name": "r²SCAN+rVV10, with Löwdin's projections of the states", "program": "our DFT code", "known_error": "In our tests on 61 crystals, our DFT code and VASP agreed within 0.05 eV on a centre and 1 point on a share nine times in ten, but another choice of orbitals often changes a share by 10 to 60% of itself, and typically moves a centre by 0.1 eV, or by 0.3 for an early metal's d and 0.7 for a metal's p."}, "notes": ["Our DFT code projects the states on free atoms' orbitals, made orthogonal by Löwdin's method, and our own script averages over energy, so counts and shares are approximate.", "A shell's centre is the mean energy of the middle 80% of its filled states, over all its element's atoms, and its marks are the means around their 10% and 90% points. Its count includes its share of the bonds, so a formally empty shell has one too.", "What a shell has below the lowest energy that is counted, as in the 2s bands of N, O and F, is left out, so its count can be short.", "Energies are from the valence-band top, and states are counted down to −12 eV. A shell may have gaps between its marks, so its centre is a mean and needn't be a level. Weight in a distant band can pull a mark far out, and the centre too.", "The shares of the highest filled and the lowest empty state are means over any states that are degenerate with them. Those within 0.3 eV can differ, since a flatter band nearby can outweigh that state.", "The rest of the states lies in shells that aren't named, such as most elements' outer s, or in no orbital, as between the atoms.", "The remaining notes are on the crystal's structure and ground state.", "In a crystal of molecules, the gap in r²SCAN+rVV10 was typically 35 to 45% narrower than by G₀W₀ in our tests."], "structure": {"cell": {"a": 12.769, "b": 9.746, "c": 11.744, "beta": 99.69}, "sites": [["C", "8f", 0.0437, 0.2703, 0.2942], ["C", "8f", 0.0453, 0.4815, 0.7933], ["C", "8f", 0.0884, 0.3174, 0.956], ["C", "8f", 0.0879, 0.394, 0.3376], ["C", "8f", 0.0927, 0.3504, 0.8413], ["C", "8f", 0.1213, 0.19, 0.0021], ["C", "8f", 0.1347, 0.2495, 0.7764], ["C", "8f", 0.1604, 0.0917, 0.9347], ["C", "8f", 0.1675, 0.1218, 0.821], ["H", "8f", 0.0558, 0.3921, 0.0088], ["H", "8f", 0.0776, 0.1745, 0.3304], ["H", "8f", 0.1156, 0.1679, 0.0913], ["H", "8f", 0.1561, 0.3939, 0.4064], ["H", "8f", 0.1869, -0.0069, 0.9705], ["H", "8f", 0.2012, 0.0494, 0.7675], ["O", "8f", 0.1491, 0.1775, 0.5924], ["O", "8f", 0.1636, 0.3948, 0.6293], ["N", "8f", 0.1495, 0.2759, 0.6576]], "relaxed_in": "r²SCAN+rVV10", "starting_structure": "a measured one from the Crystallography Open Database"}, "values": {"filled_shells": {"C 2p": {"electrons_per_atom": 2.8, "centre_eV": -4.38, "lower_mark_eV": -9.1, "upper_mark_eV": -0.8}, "H 1s": {"electrons_per_atom": 0.7, "centre_eV": -5.38, "lower_mark_eV": -9.4, "upper_mark_eV": -2.9}, "O 2p": {"electrons_per_atom": 4.3, "centre_eV": -3.57, "lower_mark_eV": -8.3, "upper_mark_eV": -1.2}, "N 2p": {"electrons_per_atom": 1.8, "centre_eV": -7.87, "lower_mark_eV": -8.6, "upper_mark_eV": -6.4}}, "shares_within_0.3_eV_of_the_valence_band_top_percent": {"C 2p": 93, "O 2p": 6, "the rest": 1}, "shares_within_0.3_eV_of_the_conduction_band_bottom_percent": {"O 2p": 43, "C 2p": 27, "N 2p": 27, "the rest": 3}, "shares_of_the_highest_filled_state_percent": {"C 2p": 93, "O 2p": 5, "the rest": 1}, "shares_of_the_lowest_empty_state_percent": {"O 2p": 43, "C 2p": 27, "N 2p": 26, "the rest": 3}}, "ground_state": {"method": "r²SCAN+rVV10", "program": "our DFT code", "energy_above_hull_meV_per_atom": 405, "magnetic_order": "none"}, "run_times": {"this_property": ["Our DFT code, r²SCAN+rVV10 single point with density of states (72 atoms, 48 k-points, 320-point k-mesh for the density of states): 3.7 min on 16 vCPUs (Intel Xeon)."]}}